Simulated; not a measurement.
{"formula": "BaSrAgBi", "space_group": "F-43m", "property": "band gap", "method": {"name": "HSE06, without phonons or spin–orbit coupling, but for the values that name the coupling", "program": "dft", "known_error": "In our tests on 80 compounds of Cu or Ag, HSE06 missed the measured gap by 0.35 eV on average, and was usually too narrow."}, "notes": ["HSE06's band edges were sought on its k-mesh, at points where the ground state's bands lie at or near their edges, and where its own levels pointed to a narrower gap. So a place that symmetry doesn't fix is usually taken from those bands, and is only rough.", "The change that spin–orbit coupling makes to the gap is from HSE06 made self-consistent with it.", "Coordinates of k are in the reciprocal axes of the conventional cell."], "values": {"band_gap_eV": 0.23, "gap_type": "indirect", "valence_top_at": "near k = (0.43, 0.43, 0.43)", "conduction_bottom_at": "near k = (0.42, 0, 0)", "least_direct_gap_eV": 0.71, "least_direct_gap_at": "L", "band_gap_with_spin_orbit_eV": 0.16, "least_direct_gap_with_spin_orbit_eV": 0.65}, "structure": {"cell": {"a": 8.171}, "sites": [["Ba", "4a", 0, 0, 0], ["Sr", "4b", 0.5, 0.5, 0.5], ["Ag", "4c", 0.25, 0.25, 0.25], ["Bi", "4d", 0.75, 0.75, 0.75]], "relaxed_in": "r²SCAN+rVV10", "starting_structure": "a calculated one from the Alexandria database"}, "ground_state": {"method": "r²SCAN+rVV10", "program": "dft", "energy_above_hull_meV_per_atom": 77, "band_gap_eV": 0.2, "band_gap_with_spin_orbit_eV": 0.14, "magnetic_order": "none"}, "notes_on_the_results": {"notes": ["The coupling changes the ground state's gap by at most a third, and on average narrows its direct gaps by under a third of the least one, so the bands are taken not to be inverted by it."]}, "run_times": {"this_property": ["HSE06 single point with band energies, 2 runs (4 atoms, 5×5×5 k-mesh): 15 s (bands at 3 k-points) and 23 s (bands at 4 k-points) on 16 vCPUs (AMD EPYC).", "HSE06+SOC single point with band energies, 2 runs (4 atoms, 5×5×5 k-mesh): 2.0 min (bands at 3 k-points) and 2.7 min (bands at 4 k-points) on 16 vCPUs (AMD EPYC).", "Together these used 85 vCPU-minutes."]}}